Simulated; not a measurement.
{"formula": "PdPt15Cu4", "space_group": "P4/mmm", "property": "plasma frequency and Fermi velocity", "method": {"name": "r²SCAN", "program": "The DFT code and BoltzTraP2 26.3.1", "known_error": "In our tests on 28 metals, its plasma frequencies missed the measured ones by 13% in the median and were mostly too high, most of all in the magnets Fe and FeSn, at 1.7 and 2.6 times the measured."}, "notes": ["The sums over the Fermi surface are at 300 K, without spin–orbit coupling. The plasma frequency is Drude's, unscreened. All electrons are taken to have one mean free path λ, which isn't calculated. Correlations that make electrons heavier are left out."], "caution": "Some of these results are doubtful; see the notes after them.", "structure": {"cell": {"a": 3.875, "c": 19.401}, "sites": [["Pd", "1a", 0, 0, 0], ["Pt", "1c", 0.5, 0.5, 0], ["Pt", "2e", 0, 0.5, 0.5], ["Pt", "2h", 0.5, 0.5, 0.2027], ["Pt", "2h", 0.5, 0.5, 0.4006], ["Pt", "4i", 0, 0.5, 0.1041], ["Pt", "4i", 0, 0.5, 0.3015], ["Cu", "2g", 0, 0, 0.2026], ["Cu", "2g", 0, 0, 0.401]], "relaxed_in": "r²SCAN", "starting_structure": "a calculated one from the Alexandria database"}, "values": {"plasma_frequency_eV": 5.15, "rms_fermi_velocity_1e5_m_per_s": 4.24, "resistivity_times_mean_free_path_1e-16_ohm_m2": 8.85, "lowest_plasma_frequency_eV": 4.67, "highest_plasma_frequency_eV": 5.37, "resistivity_times_mean_free_path_along_best_axis_1e-16_ohm_m2": 8.2, "resistivity_times_mean_free_path_along_worst_axis_1e-16_ohm_m2": 10.5}, "ground_state": {"method": "r²SCAN", "program": "dft", "energy_above_hull_meV_per_atom": 0, "magnetic_order": "none"}, "notes_on_the_results": {"notes": ["The plasma frequency is 5.37 eV in the ab plane and 4.67 along c, with a root mean square of 5.15. On their own k-mesh, these sums have 0.82 states per eV and atom at the Fermi level.", "The resistivity times λ is 8.20 × 10⁻¹⁶ Ω m² in the ab plane and 10.5 along c, with a harmonic mean of 8.85.", "A check of the slopes at some points suggests that the interpolation makes the plasma frequency about 4% too low."]}, "run_times": {"this_property": ["r²SCAN single point with band energies, 40 runs (20 atoms, 144 k-points): from 25 s (bands at 44 k-points) to 3.0 min (bands at 464 k-points) on 16 vCPUs, summing to 70 min.", "BoltzTraP2, band interpolation and Boltzmann transport, 5 runs (20 atoms, 19 bands): from 3 s (44 irreducible k-points) to 26 s (1,224 irreducible k-points) on 4 vCPUs (AMD EPYC), summing to 45 s.", "BoltzTraP2, band interpolation and Boltzmann transport, 2 runs (20 atoms, 19 bands): 78 s (3,250 irreducible k-points) and 6.8 min (8,820 irreducible k-points) on 32 vCPUs.", "Together these used 23 vCPU-hours."]}}